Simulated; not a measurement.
{"formula": "V3W3Mo", "space_group": "P-1", "property": "orbital make-up of the electronic states", "method": {"name": "r²SCAN, with Löwdin's projections of the states", "program": "our DFT code", "known_error": "In our tests on 61 crystals, our DFT code and VASP agreed within 0.05 eV on a centre and 1 point on a share nine times in ten, but another choice of orbitals often changes a share by 10 to 60% of itself, and typically moves a centre by 0.1 eV, or by 0.3 for an early metal's d and 0.7 for a metal's p."}, "notes": ["Our DFT code projects the states on free atoms' orbitals, made orthogonal by Löwdin's method, and our own script averages over energy, so counts and shares are approximate.", "A shell's centre is the mean energy of the middle 80% of its filled states, over all its element's atoms, and its marks are the means around their 10% and 90% points. Its count includes its share of the bonds, so a formally empty shell has one too.", "Energies are from the Fermi level, and states are counted down to −17 eV. A shell may have gaps between its marks, so its centre is a mean and needn't be a level. Weight in a distant band can pull a mark far out, and the centre too.", "Densities of states are of both spins, and are converged to about 5%, except beside narrow peaks and in dips. Those at the Fermi level are averaged over about 0.1 eV, so beside a steep edge they take in its tail.", "The rest of the states lies in shells that aren't named, such as most elements' outer s, or in no orbital, as between the atoms. Most metals' empty p shells aren't projected on, so their neighbours' counts and shares take in part of that weight.", "These states are calculated without spin–orbit coupling, which would split W 5d."], "structure": {"cell": {"a": 5.143, "b": 6.704, "c": 6.711, "alpha": 99.04, "beta": 109.96, "gamma": 102.09}, "sites": [["V", "2i", 0.1387, 0.3896, 0.1756], ["V", "2i", 0.1408, 0.8941, 0.6806], ["V", "2i", 0.2842, 0.0345, 0.1064], ["W", "2i", 0.2853, 0.5366, 0.6076], ["W", "2i", 0.4272, 0.1778, 0.5336], ["W", "2i", 0.429, 0.6832, 0.0342], ["Mo", "2i", 0.0012, 0.7533, 0.2473]], "relaxed_in": "r²SCAN", "starting_structure": "a calculated one from the Alexandria database"}, "values": {"filled_shells": {"V 3d": {"electrons_per_atom": 3.9, "centre_eV": -1.51, "lower_mark_eV": -3.6, "upper_mark_eV": -0.3}, "W 5d": {"electrons_per_atom": 5.0, "centre_eV": -2.51, "lower_mark_eV": -4.4, "upper_mark_eV": -0.7}, "Mo 4d": {"electrons_per_atom": 5.3, "centre_eV": -2.36, "lower_mark_eV": -4.4, "upper_mark_eV": -0.7}}, "states_at_the_fermi_level_per_eV_per_atom": 0.61, "mean_states_per_eV_per_atom_in_ranges_from_the_fermi_level": {"−1.5 to 0 eV": 1.28, "−0.3 to 0 eV": 0.9, "0 to 0.3 eV": 0.5, "0 to 1.5 eV": 0.56}, "shares_at_the_fermi_level_percent": {"V 3d": 55, "W 5d": 21, "Mo 4d": 7, "the rest": 17}, "states_at_the_fermi_level_per_eV_per_atom_of_its_element": {"V 3d": 0.78, "W 5d": 0.3, "Mo 4d": 0.31}}, "ground_state": {"method": "r²SCAN", "program": "our DFT code", "energy_above_hull_meV_per_atom": 14, "magnetic_order": "none"}, "notes_on_the_results": {"notes": ["Within 1.5 eV of the Fermi level the density of states, per eV and atom and averaged over about 0.1 eV, is highest (1.59) at −0.95 eV. It stays above half of that from −2.73 to −0.08 eV, which reaches beyond those 1.5 eV. Within 1.5 eV of the Fermi level it is lowest (0.43) at +0.50 eV."]}, "run_times": {"this_property": ["Our DFT code, r²SCAN single point with density of states (14 atoms, 288 k-points, 1,694-point k-mesh for the density of states): 1.9 min on 16 vCPUs (AMD EPYC)."]}}